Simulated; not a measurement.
{"formula": "BiScIrO6", "space_group": "P-31c", "property": "Bader charges", "method": {"name": "r²SCAN, with Bader's analysis of the density", "program": "our DFT code", "known_error": "In our tests on over 100 crystals, our DFT code's and VASP's mean charges of an element differed by 0.01 e in the median, and by about 0.3 e at most, in perchlorates, where our DFT code's match a calculation with all the electrons."}, "notes": ["A Bader charge is not an oxidation state: in a salt it's usually smaller, and in an alloy it also counts how the atoms share the space.", "Our own script averages the atoms' charges, and gives any maximum of the density on a bond between two like atoms of a non-metal or metalloid to those atoms.", "The values leave out spin–orbit coupling.", "The remaining notes are on the crystal's structure and ground state.", "The magnetic orders were compared without spin–orbit coupling, which is strong on Ir, and can change which is lowest.", "r²SCAN can choose the wrong magnetic order, or give one to a crystal that really has none."], "caution": "The crystal's structure or ground state is in some doubt; see the notes after the results.", "values": {"mean_charges_e": {"Bi": 2.13, "Sc": 2.11, "Ir": 2.24, "O": -1.08}, "mean_basin_volumes_Å3": {"Bi": 17.4, "Sc": 8.3, "Ir": 10.7, "O": 13.6}}, "structure": {"cell": {"a": 5.291, "c": 9.725}, "sites": [["Bi", "2b", 0, 0, 0], ["Sc", "2c", "1/3", "2/3", 0.25], ["Ir", "2d", "2/3", "1/3", 0.25], ["O", "12i", 0.0223, 0.3736, 0.6384]], "relaxed_in": "r²SCAN", "starting_structure": "a calculated one from the Alexandria database"}, "ground_state": {"method": "r²SCAN", "program": "our DFT code", "energy_above_hull_meV_per_atom": 39, "magnetic_order": "antiferromagnetic"}, "notes_on_the_results": {"notes": ["The remaining notes are on the crystal's structure and ground state.", "Without a U, the gap in r²SCAN of a compound with moments on an open d shell can be several times too narrow."]}, "run_times": {"this_property": ["Our DFT code, r²SCAN single point with Bader charges (36 atoms, 180 k-points, spin-polarised): 66 s on 16 vCPUs (AMD EPYC)."]}}